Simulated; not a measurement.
{"formula": "La2(SeO3)3", "space_group": "P-1", "property": "relaxed structure and formation energy", "method": {"name": "r²SCAN", "program": "dft", "known_error": "On oxides and halides in our tests, it missed measured formation enthalpies by 0.07 eV per atom and volumes by 1% on average. Its competing phases and elements may have used any of our builds. Put on one zero, their energies agreed within 0.13 meV per atom in nine of ten, but about one magnetic run in fifty ended in another state."}, "notes": ["A learned potential took the relaxation's first steps, and DFT finished it. No distortion of lower symmetry was looked for, except any that an order of spins or orbitals brings, so the crystal may be unstable against one.", "The hull is built from a list of measured and predicted phases of these elements, in the same method. Most of those were relaxed by a learned potential and then loosely by DFT, which in a few left the potential's cell as it was.", "A label such as La1 counts that element's sites, in the structure's order.", "The formation energy is relative to double hcp La, trigonal Se and O₂ molecules.", "The gap in r²SCAN is typically 20 to 30% too narrow, by our tests."], "values": {"formation_energy_eV_per_atom": -2.035, "energy_above_hull_meV_per_atom": 8, "cohesive_energy_eV_per_atom": 4.96, "band_gap_eV": 4.48, "gap_is_direct": false, "least_direct_gap_eV": 4.51, "density_g_per_cm3": 4.75, "volume_Å3_per_atom": 16.46, "magnetic_order": "none", "dimensions_of_bonding": 3, "is_polar": false, "nearest_neighbours_Å": {"Se–O": 1.66, "La–O": 2.41}, "neighbours": {"La1": "9 O at 2.43 to 2.78 Å", "La2": "8 O at 2.41 to 2.69 Å", "Se1, Se2 and Se3": "3 O at 1.66 to 1.75 Å [SeO₃ trigonal pyramid]", "O1, O2, O3, O5, O6 and O9": "1 Se at 1.69 to 1.73 Å and 2 La at 2.44 to 2.71 Å", "O4 and O7": "1 Se at 1.66 to 1.69 Å and 1 La at 2.41 to 2.43 Å", "O8": "1 Se at 1.75 Å and 3 La (1 at 2.53, 1 at 2.69 and 1 at 2.78 Å)"}, "shortest_distances_of_other_pairs_Å": {"La–La": 3.97}, "lowest_mixture_of_other_formulas": [{"formula": "La2(SeO4)3", "space_group": "C2/c", "share_of_atoms": 0.607, "formation_energy_eV_per_atom": -1.741, "structure_is_by_analogy": true}, {"formula": "La2O2(SeO4)", "space_group": "C2/c", "share_of_atoms": 0.321, "formation_energy_eV_per_atom": -2.577, "structure_is_by_analogy": true}, {"formula": "Se", "share_of_atoms": 0.071}], "energy_above_that_mixture_meV_per_atom": -150}, "measured": ["Measured on La2(SeO3)3 (Pnma): formation enthalpy -2852.2 kJ/mol (298 K).", "Measured on La2(SeO3)3 (Pnma): formation enthalpy -2852.2 kJ/mol, or -2.1115 eV/atom (298 K).", "Measured on La2Se3O9 (Pnma): volume 15.13 Å³/atom (300 K, diffraction)."], "structure": {"cell": {"a": 7.209, "b": 8.109, "c": 9.386, "alpha": 70.54, "beta": 75.76, "gamma": 63.77}, "sites": [["La", "2i", 0.1303, 0.346, 0.3241], ["La", "2i", 0.2707, 0.6929, 0.8736], ["Se", "2i", 0.0528, 0.8196, 0.2589], ["Se", "2i", 0.3056, 0.2346, 0.9651], ["Se", "2i", 0.3688, 0.7787, 0.4927], ["O", "2i", 0.032, 0.3347, 0.5963], ["O", "2i", 0.1143, 0.2076, 0.1051], ["O", "2i", 0.1456, 0.7826, 0.6146], ["O", "2i", 0.1603, 0.0309, 0.8306], ["O", "2i", 0.1879, 0.436, 0.8336], ["O", "2i", 0.1889, 0.6646, 0.1469], ["O", "2i", 0.3252, 0.0073, 0.4233], ["O", "2i", 0.3977, 0.3362, 0.055], ["O", "2i", 0.4739, 0.3078, 0.3641]], "relaxed_in": "r²SCAN", "before_relaxation": {"source": "a guess, made by putting other elements into another crystal's structure, and relaxing or resizing it with learned potentials", "space_group": "P-1", "cell": {"a": 7.214, "b": 8.121, "c": 9.377, "alpha": 70.31, "beta": 75.93, "gamma": 64.02}, "sites": [["La", "2i", 0.1342, 0.3483, 0.3228], ["La", "2i", 0.2669, 0.6923, 0.8755], ["Se", "2i", 0.0425, 0.8213, 0.2608], ["Se", "2i", 0.3062, 0.2348, 0.9671], ["Se", "2i", 0.3661, 0.7821, 0.494], ["O", "2i", 0.0451, 0.3353, 0.5986], ["O", "2i", 0.1202, 0.2019, 0.1103], ["O", "2i", 0.1467, 0.7745, 0.6157], ["O", "2i", 0.1648, 0.029, 0.8352], ["O", "2i", 0.1814, 0.4368, 0.8387], ["O", "2i", 0.1861, 0.668, 0.1492], ["O", "2i", 0.317, 0.0125, 0.4349], ["O", "2i", 0.3978, 0.339, 0.0556], ["O", "2i", 0.4781, 0.31, 0.3599]]}}, "notes_on_the_results": {"notes": ["Through its 9 O, La1 shares a face with 1 La, edges with 3 La and 2 Se, and corners with 5 Se. Through its 8 O, La2 shares a face with 1 La, edges with 3 La and 2 Se, and corners with 4 Se. Through their 3 O, Se1 and Se3 each share an edge with 1 La, and corners with 3 La. Through its 3 O, Se2 shares edges with 2 La, and corners with 3 La.", "The crystal lies 8 meV per atom above another structure of this formula, a measured one (COD 2010987) in space group Pnma. That structure has a formation energy of −2.044 eV per atom and 15.4 Å³ per atom, and is listed with 56 atoms in its primitive cell. On its own mesh of k-points, that structure's gap is 4.0 eV in r²SCAN.", "No moments survive from a start with parallel spins.", "The band gap is indirect, from a point near k = (0.2, −0.18, 0.2) to a point near k = (0.18, 0.54, 0.27). At their nearest, the two edges' k-points lie 0.27 Å⁻¹ apart. The least direct gap lies at a point near k = (0.17, −0.34, 0.29). Here k is in the reciprocal axes of the conventional cell."]}, "run_times": {"relaxation_and_ground_state": ["The learned potential PET-MAD, first guess at the structure, which DFT may not use (28 atoms): 17 s on 4 vCPUs (AMD EPYC).", "r²SCAN single point, 2 runs (28 atoms): 12 s (24 k-points, spin-polarised) and 24 s (100 k-points) on 16 vCPUs (AMD EPYC).", "r²SCAN relaxation (28 atoms, 24 k-points, 7 steps): 24 s on 16 vCPUs (AMD EPYC).", "r²SCAN single point with band energies, 3 runs (28 atoms, 24 k-points): from 18 s (bands at 45 k-points) to 27 s (bands at 94 k-points) on 16 vCPUs (AMD EPYC), summing to 64 s.", "Together these used 34 vCPU-minutes."]}}